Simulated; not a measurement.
{"formula": "NaNiRhCl6", "space_group": "P-31c", "property": "band gap", "method": {"name": "HSE06, without phonons or spin–orbit coupling", "program": "dft", "known_error": "In our tests on 44 magnetic insulators of 3d metals, HSE06 missed the measured gap, mostly an edge of absorption, by 0.7 eV on average, and was usually too wide."}, "notes": ["The least direct gap is taken within one spin.", "HSE06's band edges were sought on its k-mesh, at points where the ground state's bands lie at or near their edges, and where its own levels pointed to a narrower gap. So a place that symmetry doesn't fix is usually taken from those bands, and is only rough.", "Excitations within a partly filled d shell can absorb light far below this gap.", "Coordinates of k are in the reciprocal axes of the conventional cell.", "The remaining notes are on the crystal's structure and ground state.", "r²SCAN+U can choose the wrong magnetic order, or give one to a crystal that really has none."], "caution": "The crystal's structure or ground state is in some doubt; see the notes after the results.", "values": {"band_gap_eV": 3.49, "gap_type": "indirect, but nearly direct", "valence_top_at": "near k = (0.5, 0, 0.33)", "conduction_bottom_at": "near k = (0.4, −0.19, 0.35)", "least_direct_gap_eV": 3.51, "least_direct_gap_at": "near k = (0.44, −0.22, 0.4)", "sizes_of_the_largest_moments_within_atomic_spheres_μB": {"Ni": 1.7}}, "structure": {"cell": {"a": 6.145, "c": 12.241}, "sites": [["Na", "2b", 0, 0, 0], ["Ni", "2c", "1/3", "2/3", 0.25], ["Rh", "2d", "2/3", "1/3", 0.25], ["Cl", "12i", 0.0076, 0.3645, 0.6408]], "relaxed_in": "r²SCAN+U (U = 2.4 eV on Ni)", "starting_structure": "a calculated one from the Alexandria database"}, "ground_state": {"method": "r²SCAN+U", "program": "dft", "energy_above_hull_meV_per_atom": 13, "band_gap_eV": 2.17, "magnetic_order": "ferromagnetic", "kind_of_order_is_decided_in_this_method": false}, "notes_on_the_results": {"notes": ["Both edges belong to the majority spin.", "The remaining notes are on the crystal's structure and ground state.", "The magnetic order is undecided, since the lowest states are too close to rank with confidence."]}, "run_times": {"this_property": ["HSE06 single point with band energies (18 atoms, 32 k-points, bands at 3 k-points, spin-polarised): 1.7 min on 16 vCPUs (Intel Xeon)."]}}